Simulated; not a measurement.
{"formula": "Cs2RbSb2Cl9", "space_group": "P-3m1", "property": "refractive index and optical absorption", "method": {"name": "r²SCAN+rVV10 by independent particles, moved to HSE06's gap, without excitons, local fields, phonons or spin–orbit coupling", "program": "dft", "known_error": "In our tests on 54 crystals with direct gaps over 1.2 eV, it missed the refractive index measured below the gap by 3% on average, while Abbe numbers were about a quarter too high, and absorption near the edge was often only half the measured."}, "notes": ["If p, d or f levels of Sb form a band edge, spin–orbit coupling mixes them, which can shrink the spread between polarisations.", "The onsets share the error of HSE06's gap. In our tests on 31 oxides and halides of Zn, Cd, Ga, In, Ge, Sn or Sb, HSE06's gap was nearly always narrower than the measured one, by 0.55 eV on average.", "The remaining notes are on the crystal's structure and ground state.", "The gap of a halide in r²SCAN+rVV10 is typically 25 to 35% too narrow, by our tests.", "With spin–orbit coupling a gap in r²SCAN+rVV10 is usually too narrow, so it needn't be nearer the real one than the gap without."], "caution": "Some of these results are doubtful; see the notes after them.", "values": {"refractive_index_at_long_wavelengths": 2.0, "electronic_permittivity": 3.98, "refractive_index_at_589_nm": 2.13, "refractive_index_at_589_nm_by_polarisation": {"across c": 2.13, "along c": 2.12}, "birefringence_at_long_wavelengths": 0.001, "birefringence_at_589_nm": 0.011, "abbe_number": 8.3, "onset_of_direct_absorption_at_1_per_μm_eV": 3.01, "onset_above_band_gap_eV": 0.1, "onset_of_direct_absorption_at_10_per_μm_eV": 3.23, "direct_absorption_at_589_nm_per_μm": 0, "efficiency_of_an_ideal_solar_cell_0.5_μm_thick_by_direct_absorption_percent": 4.3}, "structure": {"cell": {"a": 7.441, "c": 9.245}, "sites": [["Cs", "2d", "1/3", "2/3", 0.3326], ["Rb", "1a", 0, 0, 0], ["Sb", "2d", "1/3", "2/3", 0.8096], ["Cl", "3e", 0.5, 0, 0], ["Cl", "6i", 0.1694, 0.8306, 0.6629]], "relaxed_in": "r²SCAN+rVV10", "starting_structure": "a calculated one, made by putting other elements into a structure from the Materials Project or the Crystallography Open Database and relaxing it with the learned potential PET-OMat"}, "ground_state": {"method": "r²SCAN+rVV10", "program": "dft", "energy_above_hull_meV_per_atom": 6, "magnetic_order": "none"}, "notes_on_the_results": {"notes": ["Every transition is moved up by 0.46 eV, which makes the least direct gap 2.97 eV, as in HSE06. The band gap in HSE06 is 2.90 eV, and without phonons nothing is absorbed between the two.", "The transition across r²SCAN+rVV10's least direct gap, at Γ, is allowed: its Kane energy 2|p|²/m is 2.13 eV, as a mean over polarisations (0.00 across c and 6.4 along c).", "Some polarisation reaches 1 per μm at 2.97 eV, and at 3.16 eV all of them do, a spread of 0.19 eV. By axis, it is first reached at 3.16 eV across c and 2.97 eV along c.", "Up to 10 eV, the mean ε₂, smoothed by 0.1 eV, has peaks of 4.5 at 3.9 eV, 2.2 at 5.0 eV, 4.7 at 6.4 eV and 4.2 at 9.4 eV.", "Sunlight (AM1.5G) offers 2.4 mA/cm² above the band gap of 2.90 eV, of which a film 500 nm thick on a mirror, with no reflection at its front, absorbs 1.8 by direct transitions. With only the radiative loss of a perfect absorber with that gap, a film's efficiency would be 4.3%.", "Spin–orbit coupling, which is left out, narrows the least direct gap by 0.19 eV, and may move the onsets by as much."]}, "run_times": {"this_property": ["HSE06 single point with band energies (14 atoms, 18 k-points, bands at 3 k-points): 29 s on 16 vCPUs (Intel Xeon).", "r²SCAN+rVV10 single point with independent-particle optics (14 atoms, 36 k-points, 137 bands, k·p interpolation between the k-points): 1.8 min on 4 vCPUs (Intel Xeon).", "r²SCAN+rVV10 single point with independent-particle optics (14 atoms, 36 k-points, 1 k-point for the optics, 32 empty bands): 56 s on 4 vCPUs (Intel Xeon).", "Together these used 19 vCPU-minutes."]}}